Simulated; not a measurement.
{"title": "Dissociative adsorption, on bare Au(111): AlMe₃ monomer dissociates at its bond to Me", "sort": "dissociative adsorption", "process": "Steps of this sort occur in chemical vapour and atomic layer deposition. These molecules and this surface are one of many combinations that were calculated for comparison, and need not be a working process.", "equation": "AlMe₃ → AlMe₂* + Me*", "notation": "A star marks what is bound to the surface. Me is methyl. AlMe₃ arrives as a monomer. Such compounds can form dimers or chains, and the energies leave out what it takes to part those.", "surface": "bare Au(111)", "molecules": ["AlMe₃, trimethylaluminium (TMA)"], "series": [{"series": "on several surfaces: AlMe₃ monomer dissociates at its bond to Me", "what_changes": "the surface", "here": "bare Au(111)"}], "method": {"slab": "The slab was cut from the bulk crystal, with 4 atomic layers. The lowest 2 are held at the bulk's places. The cell has r²SCAN+rVV10's own lattice constants. The slab lacks the real face's herringbone reconstruction. For this record DFT relaxed all but the 32 held atoms of the slab's 64 (Au₆₄), in a periodic cell of 11.60 by 11.60 Å at 120° (1.16 nm²) that is 25 Å high.", "dft": "Plane-wave PAW DFT in our DFT code, with a cutoff of 510 eV (around which the plane waves fade out), a 4×4 mesh of k-points shifted from Γ by 0.5 and 0.5 of a step, Gaussian smearing of 0.2 eV and a dipole correction. Each gas is one molecule in a box, at the same cutoff. Structures were converged on r²SCAN+rVV10's own forces, to 0.03 eV/Å unless a doubt says otherwise, by our optimiser, in which a learned potential only chooses the next point. Each energy is then a single point with a search for lower electronic states, magnetic ones included. The values in rev-vdW-DF2 and RPBE are such single points on r²SCAN+rVV10's structures, and not those methods' own minima or saddles. RPBE has no dispersion term, so can put a state that dispersion binds, as it does a large adsorbed molecule, far too high.", "search": "Paths were searched with the potential PET-MAD (PET-MAD-S 1.6, learned from r²SCAN without spin), with D3(BJ) added. From 4 choices of reacting atoms it relaxed 241 poses with the bonds half made, tried to climb from 30 of them to saddles, and drove the bonds from 20 other starts, and found 19 paths, repeats included. The choices were of these sorts: over one Au atom; with the molecule's Al brought to an Au atom bonded to nine Au, and its C to an Au atom bonded to nine Au. A second learned potential made 137 further searches for saddles and relaxed 200 poses of the adsorbed gas. The path that is given began as the second potential's proposal. 6 of the lowest paths were then tried in DFT. The record gives one that runs downhill from the gas if there is one, and otherwise the lowest, preferring those without side reactions. Each saddle has a negative curvature in DFT, and was followed down on both sides. A lower path, or another reaction altogether, may exist. Any barrier between the gas and the path's start wasn't searched for in DFT.", "zero_point_terms": "They are harmonic, from the vibrations of 15 atoms at and around the reacting bonds, with all the others held. Each is for r²SCAN+rVV10's own states, and needn't suit a method whose value is between others.", "warnings": "The optimiser's points go through the program's interface for dynamics, which can warn of a trajectory's energy whenever the search jumps to an unrelated structure. A real change of electronic state at a given structure shows against its single point, and is then listed as a doubt."}, "known_errors": ["This sort of step missed our check against measurements. Against 10 barriers from the gas to the dissociation of H₂, CH₄ and NH₃ on elemental metals, derived from experiments, r²SCAN+rVV10 was off by 0.34 eV on average (55% of their mean size), and too low in 9. Of 24 differences over 0.3 eV between those cases, r²SCAN+rVV10 had the right sign in 24, and was off by 0.26 eV (35%) on average. Most of the references are for a rigid face, where ours relaxes. That of H₂ on Ru is on the way in from the gas, where ours is a later saddle. No precursor was checked.", "In 97 random steps of this kind, searched with one potential, a second search with twice the tries found a path more than 0.1 eV lower, or one with no barrier, in 16, where barriers averaged 0.9 eV. Three slower ones hadn't ended, and neither search can find a mechanism that wasn't among its routes.", "On our structures, mostly of non-metals, VASP's single points repeated 133 of r²SCAN+rVV10's barriers to 0.008 eV on average (1% of their mean size), and 159 reaction energies to 0.012 eV (1%). A finer k-mesh moved such values by under 0.01 eV on average (under 1%), and by 0.17 eV at most.", "Energies are electronic ones, extrapolated to no smearing, with no zero-point, thermal or entropy terms and no spin–orbit coupling. They hold for this slab and coverage, and the slab's size wasn't varied for this case."], "reacting_bonds": {"site_and_mechanism": "with the molecule's Al brought to an Au atom bonded to nine Au, and its C to an Au atom bonded to nine Au", "bonds_to_break": ["Al65–C66"], "pairs_that_the_search_drew_together": ["Al65–Au64", "C66–Au63"]}, "outcome": "One saddle was found on the path.", "values": [{"quantity": "barrier", "definition": "The energy of the saddle less that of the path's start.", "eV": {"r²SCAN+rVV10": 0.13, "rev-vdW-DF2": 0.05, "RPBE": -0.01}, "agreement": "The slab's 2 methods with dispersion span 0.08 eV, or 62% of r²SCAN+rVV10's value.", "zero_point_term_to_add_eV": {"r²SCAN+rVV10": -0.01}}, {"quantity": "saddle's energy from the gas", "definition": "The energy of the saddle less that of the reactants apart. It's negative where the saddle lies below the gas's level.", "eV": {"r²SCAN+rVV10": -0.9, "rev-vdW-DF2": -0.67, "RPBE": 0.5}, "agreement": "The slab's 2 methods with dispersion agree on the sign, and span 0.23 eV, or 26% of r²SCAN+rVV10's value. RPBE, without dispersion, has the opposite sign to r²SCAN+rVV10.", "zero_point_term_to_add_eV": {"r²SCAN+rVV10": 0.05}}, {"quantity": "reverse barrier", "definition": "The energy of the saddle less that of the path's end.", "eV": {"r²SCAN+rVV10": 0.16, "rev-vdW-DF2": 0.17, "RPBE": 0.22}, "agreement": "The slab's 2 methods with dispersion span 0.01 eV, or 6% of r²SCAN+rVV10's value.", "zero_point_term_to_add_eV": {"r²SCAN+rVV10": 0.01}}, {"quantity": "largest rise", "definition": "Each method's own largest rise from one state to a later one, between the reactants and the products, among the states that it calculated. In r²SCAN+rVV10 it's from the path's start to the saddle.", "eV": {"r²SCAN+rVV10": 0.13, "rev-vdW-DF2": 0.05, "RPBE": 0.51}, "agreement": "The slab's 2 methods with dispersion span 0.08 eV, or 62% of r²SCAN+rVV10's value.", "zero_point_term_to_add_eV": {"r²SCAN+rVV10": -0.01}}, {"quantity": "adsorption energy", "definition": "The energy of the path's start less that of the reactants apart. It's negative where the gas binds, before it reacts. Only places near the reacting sites were searched.", "eV": {"r²SCAN+rVV10": -1.03, "rev-vdW-DF2": -0.72, "RPBE": 0.51}, "agreement": "The slab's 2 methods with dispersion agree on the sign, and span 0.31 eV, or 30% of r²SCAN+rVV10's value. RPBE, without dispersion, has the opposite sign to r²SCAN+rVV10.", "zero_point_term_to_add_eV": {"r²SCAN+rVV10": 0.05}}, {"quantity": "reaction energy", "definition": "The energy of the path's end less that of the reactants apart. It's negative where the step releases energy. The product is the minimum in which this path ends, and may not be the lowest.", "eV": {"r²SCAN+rVV10": -1.06, "rev-vdW-DF2": -0.85, "RPBE": 0.29}, "agreement": "The slab's 2 methods with dispersion agree on the sign, and span 0.21 eV, or 20% of r²SCAN+rVV10's value. RPBE, without dispersion, has the opposite sign to r²SCAN+rVV10.", "zero_point_term_to_add_eV": {"r²SCAN+rVV10": 0.04}}], "rate_constants": {"about": "log₁₀ of rates in s⁻¹ over one saddle at one site, by harmonic transition-state theory. Each takes its method's energies, and r²SCAN+rVV10's quantum vibrations of the atoms that the zero-point terms cover, with those under 50 cm⁻¹ raised to that. The spread is that of the methods with dispersion. It isn't the whole error, since tunnelling, other paths, anharmonic motion and the other atoms' entropy are left out. None is given where a barrier is too low for the theory, or from a molecule that the method binds by under 3kT. They haven't been checked against measurements, and aren't rates of growth or etching.", "tables": [{"of": "From the path's start over the saddle. The molecule can desorb instead, so this doesn't rank gases by how readily they react.", "rates": [{"celsius": 100, "log10_per_second": {"r²SCAN+rVV10": 11.2, "rev-vdW-DF2": null, "RPBE": null}}, {"celsius": 200, "log10_per_second": {"r²SCAN+rVV10": 11.6, "rev-vdW-DF2": null, "RPBE": null}}, {"celsius": 300, "log10_per_second": {"r²SCAN+rVV10": 11.8, "rev-vdW-DF2": null, "RPBE": null}}, {"celsius": 400, "log10_per_second": {"r²SCAN+rVV10": 12.0, "rev-vdW-DF2": null, "RPBE": null}}]}, {"of": "Backwards from the path's end over the saddle.", "rates": [{"celsius": 100, "log10_per_second": {"r²SCAN+rVV10": 9.6, "rev-vdW-DF2": 9.5, "RPBE": 8.8}, "spread_in_decades": 0.1}, {"celsius": 200, "log10_per_second": {"r²SCAN+rVV10": 10.1, "rev-vdW-DF2": 10.0, "RPBE": 9.4}, "spread_in_decades": 0.1}, {"celsius": 300, "log10_per_second": {"r²SCAN+rVV10": 10.4, "rev-vdW-DF2": 10.3, "RPBE": 9.9}, "spread_in_decades": 0.1}, {"celsius": 400, "log10_per_second": {"r²SCAN+rVV10": 10.6, "rev-vdW-DF2": 10.5, "RPBE": 10.2}, "spread_in_decades": 0.1}]}]}, "notes": ["A separate search over sites and conformers found no product of this equation alone that lies more than 0.05 eV below this path's."], "states": {"about": "All of these are r²SCAN+rVV10's, unless a key names another method. An atom's number is its place in the cell, and a bonded neighbour is any atom within about 1.3 times the sum of the covalent radii, which at a saddle can be a mere contact. Energies count from the surface before the step, with any arriving gas far away. An imaginary wavenumber is from DFT's curvature along a direction that the optimiser's model gave, so its size is a lower limit. Where a molecule has no bound empty level, its LUMO is a state of its box. A d band's centre is taken from 10 eV below the Fermi level to 5 eV above. The dipole is the whole cell's, and is positive where its positive end is on top.", "in_order": [{"state": "the surface before the step", "is": "a minimum", "bonded_neighbours_Å": {"Au63": "9 Au at 2.90 to 2.92", "Au64": "9 Au at 2.90 to 2.92"}, "bader_charges_e": {"Au63": -0.03, "Au64": -0.03}, "work_function_eV": 5.26, "d_band_centres_from_the_fermi_level_eV": {"Au63": -3.68, "Au64": -3.67}, "dipole_e_Å": -0.01}, {"state": "the arriving gas", "is": "a molecule of AlC₃H₉", "lengths_Å": {"Al65–C66": 1.95}, "bonded_neighbours_Å": {"Al65": "C66 1.95, C70 1.95, C74 1.95", "C66": "H69 1.09, H68 1.09, H67 1.10, Al65 1.95"}, "bader_charges_e": {"Al65": 2.35, "C66": -0.75}, "homo_lumo_gap_eV": {"r²SCAN+rVV10": 5.74}}, {"state": "the path's start", "is": "a minimum", "energy_eV": -1.03, "lengths_Å": {"Al65–C66": 2.29, "Al65–Au64": 2.73, "C66–Au63": 2.22}, "bonded_neighbours_Å": {"Au63": "C66 2.22, Al65 2.64, 9 Au at 2.94 to 3.04", "Au64": "Al65 2.73, 9 Au at 2.84 to 3.00", "Al65": "C70 1.97, C74 1.98, C66 2.29, Au63 2.64, Au64 2.73, Au52 2.74", "C66": "H67 1.09, H69 1.09, H68 1.10, Au63 2.22, Al65 2.29"}, "bader_charges_e": {"Au63": -0.12, "Au64": -0.19, "Al65": 2.31, "C66": -0.38, "sum over the atoms from the gas": 0.57}, "work_function_eV": 4.85, "dipole_e_Å": 0.26, "other_bonds_since_the_reactants": "Au52–Al65 and Au63–Al65 formed"}, {"state": "the saddle", "is": "a saddle", "energy_eV": -0.9, "lengths_Å": {"Al65–C66": 2.88, "Al65–Au64": 2.62, "C66–Au63": 2.13}, "imaginary_wavenumber_per_cm": 69, "bonded_neighbours_Å": {"Au63": "C66 2.13, 9 Au at 2.93 to 3.07", "Au64": "Al65 2.62, 9 Au at 2.87 to 2.97", "Al65": "C70 1.97, C74 1.97, Au52 2.62, Au64 2.62", "C66": "H69 1.09, H67 1.09, H68 1.09, Au63 2.13"}, "bader_charges_e": {"Au63": 0.02, "Au64": -0.28, "Al65": 2.25, "C66": -0.18, "sum over the atoms from the gas": 0.72}, "work_function_eV": 4.84, "dipole_e_Å": 0.27, "other_bonds_since_the_reactants": "Au52–Al65 formed"}, {"state": "the path's end", "is": "a minimum", "energy_eV": -1.06, "lengths_Å": {"Al65–C66": 4.24, "Al65–Au64": 3.62, "C66–Au63": 2.11}, "bonded_neighbours_Å": {"Au63": "C66 2.11, 9 Au at 2.92 to 3.02", "Au64": "9 Au at 2.87 to 2.96", "Al65": "C70 1.96, C74 1.96, Au49 2.58, Au52 2.60, Au53 3.12", "C66": "H67 1.09, H69 1.09, H68 1.09, Au63 2.11"}, "bader_charges_e": {"Au63": 0.06, "Au64": -0.02, "Al65": 2.27, "C66": -0.11, "sum over the atoms from the gas": 0.76}, "work_function_eV": 4.91, "dipole_e_Å": 0.23, "other_bonds_since_the_reactants": "Au49–Al65, Au52–Al65 and Au53–Al65 formed"}]}, "structures": {"about": "Positions in Å of the reacting groups and the atoms that hold them, with the vacuum along +z. The slab is periodic in its plane, so two bonded atoms may be printed a cell apart. The minima and saddles are r²SCAN+rVV10's.", "the path's start": "Au49 -0.01 6.74 13.11; Au52 1.45 4.25 13.09; Au53 2.90 6.71 13.10; Au63 -0.01 1.65 13.33; Au64 -1.47 4.26 13.10; Al65 -0.02 3.45 15.26; C66 -0.07 1.18 15.50; H67 -1.09 0.98 15.80; H68 0.45 1.73 16.30; H69 0.49 0.24 15.46; C70 -1.69 3.88 16.22; H71 -2.58 3.35 15.87; H72 -1.90 4.95 16.21; H73 -1.51 3.59 17.26; C74 1.63 4.05 16.18; H75 1.79 5.12 16.09; H76 1.47 3.84 17.25; H77 2.55 3.55 15.87", "the saddle": "Au49 -0.01 6.70 13.18; Au52 1.46 4.23 13.08; Au53 2.91 6.72 13.11; Au63 -0.01 1.67 13.36; Au64 -1.48 4.24 13.08; Al65 0.00 4.23 15.25; C66 -0.01 1.36 15.46; H67 -0.97 1.66 15.88; H68 0.82 1.88 15.93; H69 0.13 0.29 15.61; C70 -1.67 4.34 16.29; H71 -2.52 3.77 15.90; H72 -1.98 5.39 16.35; H73 -1.46 3.99 17.31; C74 1.66 4.44 16.29; H75 1.94 5.50 16.28; H76 1.46 4.15 17.32; H77 2.52 3.87 15.92", "the path's end": "Au49 -0.01 6.74 13.19; Au52 1.46 4.21 13.20; Au53 2.91 6.70 13.09; Au63 0.00 1.66 13.28; Au64 -1.48 4.21 13.08; Al65 0.99 5.64 15.30; C66 -0.03 1.53 15.39; H67 -0.90 2.09 15.73; H68 0.89 1.98 15.75; H69 -0.10 0.48 15.67; C70 -0.53 5.02 16.39; H71 -1.31 4.50 15.84; H72 -0.99 5.90 16.86; H73 -0.17 4.37 17.20; C74 2.54 6.31 16.30; H75 3.06 7.17 15.85; H76 2.22 6.61 17.30; H77 3.28 5.52 16.41"}, "run_times": ["search for the step's paths with the learned potential PET-MAD and D3(BJ) (77 atoms): 2,673 s on 16 vCPUs (Intel Xeon).", "first guesses at the step's saddles with the learned potential PET-MAD and D3(BJ) (77 atoms): 368 s on 16 vCPUs (AMD EPYC).", "searches for saddles and their ends with a learned potential, and not DFT, 3 runs (77 atoms): 7 to 170 s each on one shared H100.", "turning groups about their bonds, with no energies: 2 s on 4 vCPUs (AMD EPYC).", "relaxations with a learned potential, and not DFT, 2 runs (77 atoms): 11 to 21 s each on one shared H100.", "checks of the proposed structures with the learned potential PET-MAD and D3(BJ), 2 runs (77 atoms): 19 to 98 s each on 8 vCPUs (Intel Xeon).", "r²SCAN+rVV10 relaxation in our DFT code, with the learned potential PET-MAD choosing the steps, 5 runs (64 to 77 atoms): 105 to 686 s each on 16 vCPUs (AMD EPYC, Intel Xeon).", "r²SCAN+rVV10 single point in our DFT code, with a search for lower electronic states, 8 runs (64 to 77 atoms): 550 to 2,031 s each on 16 vCPUs (AMD EPYC, Intel Xeon, Intel Xeon 6975P-C, Intel Xeon Platinum 8375C).", "r²SCAN+rVV10 relaxation of a molecule in our DFT code, with the learned potential PET-MAD choosing the steps (13 atoms): 20 s on 8 vCPUs (AMD EPYC).", "r²SCAN+rVV10 single point of a molecule in our DFT code, with a search for lower electronic states (13 atoms): 33 s on 8 vCPUs (AMD EPYC).", "r²SCAN+rVV10 search for saddles and their ends in our DFT code, with the learned potential PET-MAD choosing the steps (77 atoms): 10,905 s on 16 vCPUs (Intel Xeon).", "search for the lowest product with the learned potential PET-MAD and D3(BJ) (77 atoms): 326 s on 16 vCPUs (AMD EPYC).", "rev-vdW-DF2 single point of a molecule in our DFT code, with a search for lower electronic states (13 atoms): 16 s on 8 vCPUs (AMD EPYC).", "RPBE single point of a molecule in our DFT code, with a search for lower electronic states (13 atoms): 9 s on 8 vCPUs (AMD EPYC).", "rev-vdW-DF2 single point in our DFT code, with a search for lower electronic states (64 atoms): 309 s on 16 vCPUs (AMD EPYC).", "RPBE single point in our DFT code, with a search for lower electronic states (64 atoms): 490 s on 16 vCPUs (AMD EPYC).", "rev-vdW-DF2 single points on 3 structures in our DFT code, with a search for lower electronic states (77 atoms): 2,749 s on 16 vCPUs (Intel Xeon).", "RPBE single points on 3 structures in our DFT code, with a search for lower electronic states (77 atoms): 1,702 s on 16 vCPUs (Intel Xeon 6975P-C).", "r²SCAN+rVV10 force constants by finite differences in our DFT code, 4 runs (64 to 77 atoms): 879 to 7,343 s each on 16 vCPUs (AMD EPYC, AMD EPYC 9755, Intel Xeon).", "r²SCAN+rVV10 force constants by finite differences in our DFT code (13 atoms): 259 s on 8 vCPUs (AMD EPYC)."]}